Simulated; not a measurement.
{"series": "A molecule breaks one of a surface atom's bonds (the etchant: H₂O; the proton's relay: none; the surface: β-Si₃N₄(0001) with 6.0 NH₂ and 6.0 NH per nm²; the site: 1; the bond: to *NH (a back bond); the atom's end groups: F; the atom's bonds to the solid: 3)", "what_changes": "the strain, in %", "about": "These values are gathered from the members' own records, and the series may have further members that aren't given here. A pair of members is compared in the methods that have both. The methods disagree on it if two put it in opposite orders, each by more than any stated margin, and it's otherwise too close to tell if one is within that margin. Signs are counted likewise. A percentage is null where the mean size is within the margin. Agreement between methods doesn't show that they're right.", "quantities": [{"quantity": "the barrier from the lowest earlier minimum on the surface to the saddle, in eV", "methods_and_checks": ["Plane-wave PAW DFT on slabs in VASP 6.6.1, with no zero-point terms. A learned potential proposed the structures, r²SCAN+rVV10 converged them, and any other method is a single point on those. Where 17 saddles from the same search were set against experiments, mostly for small molecules on silicon and metals, r²SCAN+rVV10's energy from the gas was off by 0.38 eV on average (70% of their mean size), and too low in 16. Against seven measured activation energies of eliminations from silanes, halodisilanes and germanes in the gas, r²SCAN+rVV10 with zero-point terms was off by 0.18 eV on average (8%), and missed our mark on the changes between like reactions (0.28 eV off, or about 100% of their mean size). On those molecules ωB97M-V (7%) and CCSD(T) (5%) met our marks. The highest step of one atom's removal didn't predict the measured activation energies of eight whole etches of Si and SiO₂, and missed our mark. Three of those, all by halogens or their atoms, had a stage for which no path to a stable product was found, and the other five were off by 0.8 eV on average (about 80%). These checks, and any counts of repeated searches, are from calculations in our DFT code, another code. The quickest 26 of 28 steps that were searched afresh in both codes had the same sort of outcome, though in one a search found only a part of the path. Their r²SCAN+rVV10 barriers and other energies differed by a mean 0.018 eV (under 2%), and by at most 0.05 eV but for two reaction energies (0.13 and 0.28 eV), whose searches probably found different products. The other 2 weren't compared. RPBE has no dispersion term, so can put a state that dispersion binds, as it does a large adsorbed molecule, far too high. The methods' agreement is therefore also counted without it. A value “on a cluster” is a hybrid's on the slab, corrected to the named method on a cluster that is cut from it, and so isn't independent of that hybrid's."], "members": [{"member": "-4", "note": "Its own record lists a doubt. The bond may stay as a dative one, so this is an addition across it.", "r²SCAN+rVV10": 1.87, "CCSD(T) on a cluster": 2.1, "HSE06-D3(BJ)": 1.97, "rev-vdW-DF2": 1.85, "RPBE": 2.37, "ωB97M-V on a cluster": 2.04}, {"member": "-2", "note": "Its own record lists a doubt. The bond may stay as a dative one, so this is an addition across it.", "r²SCAN+rVV10": 1.75, "CCSD(T) on a cluster": 1.99, "HSE06-D3(BJ)": 1.85, "rev-vdW-DF2": 1.73, "RPBE": 2.24, "ωB97M-V on a cluster": 1.92}, {"member": "2", "note": "Its own record lists a doubt. The bond may stay as a dative one, so this is an addition across it.", "r²SCAN+rVV10": 1.55, "CCSD(T) on a cluster": 1.78, "HSE06-D3(BJ)": 1.64, "rev-vdW-DF2": 1.51, "RPBE": 2.0, "ωB97M-V on a cluster": 1.71}, {"member": "4", "note": "Its own record lists a doubt. The bond may stay as a dative one, so this is an addition across it.", "r²SCAN+rVV10": 1.46, "CCSD(T) on a cluster": 1.7, "HSE06-D3(BJ)": 1.56, "rev-vdW-DF2": 1.43, "RPBE": 1.89, "ωB97M-V on a cluster": 1.63}], "agreement": {"margin": 0.03, "all methods but CCSD(T) on a cluster and RPBE and ωB97M-V on a cluster": {"on_each_member's_sign": {"agree": 4, "disagree": 0}, "on_each_pair's_order": {"agree": 6, "disagree": 0}}, "all methods": {"on_each_member's_sign": {"agree": 4, "disagree": 0}, "on_each_pair's_order": {"agree": 6, "disagree": 0}}, "HSE06-D3(BJ) against r²SCAN+rVV10": {"on_each_member's_sign": {"agree": 4, "disagree": 0}, "on_each_pair's_order": {"agree": 6, "disagree": 0}, "mean_difference": 0.0975, "mean_absolute_difference_as_percent_of_the_mean_size": 5.9, "mean_absolute_difference_in_changes_between_members_as_percent_of_their_mean_size": 2.1}, "rev-vdW-DF2 against r²SCAN+rVV10": {"on_each_member's_sign": {"agree": 4, "disagree": 0}, "on_each_pair's_order": {"agree": 6, "disagree": 0}, "mean_difference": -0.0275, "mean_absolute_difference_as_percent_of_the_mean_size": 1.7, "mean_absolute_difference_in_changes_between_members_as_percent_of_their_mean_size": 4.9}, "CCSD(T) on a cluster against r²SCAN+rVV10": {"on_each_member's_sign": {"agree": 4, "disagree": 0}, "on_each_pair's_order": {"agree": 6, "disagree": 0}, "mean_difference": 0.235, "mean_absolute_difference_as_percent_of_the_mean_size": 14.2, "mean_absolute_difference_in_changes_between_members_as_percent_of_their_mean_size": 2.8}, "RPBE against r²SCAN+rVV10": {"on_each_member's_sign": {"agree": 4, "disagree": 0}, "on_each_pair's_order": {"agree": 6, "disagree": 0}, "mean_difference": 0.468, "mean_absolute_difference_as_percent_of_the_mean_size": 28.2, "mean_absolute_difference_in_changes_between_members_as_percent_of_their_mean_size": 17.5}, "ωB97M-V on a cluster against r²SCAN+rVV10": {"on_each_member's_sign": {"agree": 4, "disagree": 0}, "on_each_pair's_order": {"agree": 6, "disagree": 0}, "mean_difference": 0.167, "mean_absolute_difference_as_percent_of_the_mean_size": 10.1, "mean_absolute_difference_in_changes_between_members_as_percent_of_their_mean_size": 2.1}}}, {"quantity": "the largest rise on the whole way from the reactants to the products, any desorption included, in eV", "methods_and_checks": ["Plane-wave PAW DFT on slabs in VASP 6.6.1, with no zero-point terms. A learned potential proposed the structures, r²SCAN+rVV10 converged them, and any other method is a single point on those. Where 17 saddles from the same search were set against experiments, mostly for small molecules on silicon and metals, r²SCAN+rVV10's energy from the gas was off by 0.38 eV on average (70% of their mean size), and too low in 16. Against seven measured activation energies of eliminations from silanes, halodisilanes and germanes in the gas, r²SCAN+rVV10 with zero-point terms was off by 0.18 eV on average (8%), and missed our mark on the changes between like reactions (0.28 eV off, or about 100% of their mean size). On those molecules ωB97M-V (7%) and CCSD(T) (5%) met our marks. The highest step of one atom's removal didn't predict the measured activation energies of eight whole etches of Si and SiO₂, and missed our mark. Three of those, all by halogens or their atoms, had a stage for which no path to a stable product was found, and the other five were off by 0.8 eV on average (about 80%). These checks, and any counts of repeated searches, are from calculations in our DFT code, another code. The quickest 26 of 28 steps that were searched afresh in both codes had the same sort of outcome, though in one a search found only a part of the path. Their r²SCAN+rVV10 barriers and other energies differed by a mean 0.018 eV (under 2%), and by at most 0.05 eV but for two reaction energies (0.13 and 0.28 eV), whose searches probably found different products. The other 2 weren't compared. RPBE has no dispersion term, so can put a state that dispersion binds, as it does a large adsorbed molecule, far too high. The methods' agreement is therefore also counted without it. A value “on a cluster” is a hybrid's on the slab, corrected to the named method on a cluster that is cut from it, and so isn't independent of that hybrid's."], "members": [{"member": "-4", "note": "Its own record lists a doubt. The bond may stay as a dative one, so this is an addition across it.", "r²SCAN+rVV10": 1.87, "CCSD(T) on a cluster": 2.1, "HSE06-D3(BJ)": 1.97, "rev-vdW-DF2": 1.85, "RPBE": 2.37, "ωB97M-V on a cluster": 2.04}, {"member": "-2", "note": "Its own record lists a doubt. The bond may stay as a dative one, so this is an addition across it.", "r²SCAN+rVV10": 1.75, "CCSD(T) on a cluster": 1.99, "HSE06-D3(BJ)": 1.85, "rev-vdW-DF2": 1.73, "RPBE": 2.24, "ωB97M-V on a cluster": 1.92}, {"member": "2", "note": "Its own record lists a doubt. The bond may stay as a dative one, so this is an addition across it.", "r²SCAN+rVV10": 1.55, "CCSD(T) on a cluster": 1.78, "HSE06-D3(BJ)": 1.64, "rev-vdW-DF2": 1.51, "RPBE": 2.0, "ωB97M-V on a cluster": 1.71}, {"member": "4", "note": "Its own record lists a doubt. The bond may stay as a dative one, so this is an addition across it.", "r²SCAN+rVV10": 1.46, "CCSD(T) on a cluster": 1.7, "HSE06-D3(BJ)": 1.56, "rev-vdW-DF2": 1.43, "RPBE": 1.89, "ωB97M-V on a cluster": 1.63}], "agreement": {"margin": 0.03, "all methods but CCSD(T) on a cluster and RPBE and ωB97M-V on a cluster": {"on_each_member's_sign": {"agree": 4, "disagree": 0}, "on_each_pair's_order": {"agree": 6, "disagree": 0}}, "all methods": {"on_each_member's_sign": {"agree": 4, "disagree": 0}, "on_each_pair's_order": {"agree": 6, "disagree": 0}}, "HSE06-D3(BJ) against r²SCAN+rVV10": {"on_each_member's_sign": {"agree": 4, "disagree": 0}, "on_each_pair's_order": {"agree": 6, "disagree": 0}, "mean_difference": 0.0975, "mean_absolute_difference_as_percent_of_the_mean_size": 5.9, "mean_absolute_difference_in_changes_between_members_as_percent_of_their_mean_size": 2.1}, "rev-vdW-DF2 against r²SCAN+rVV10": {"on_each_member's_sign": {"agree": 4, "disagree": 0}, "on_each_pair's_order": {"agree": 6, "disagree": 0}, "mean_difference": -0.0275, "mean_absolute_difference_as_percent_of_the_mean_size": 1.7, "mean_absolute_difference_in_changes_between_members_as_percent_of_their_mean_size": 4.9}, "CCSD(T) on a cluster against r²SCAN+rVV10": {"on_each_member's_sign": {"agree": 4, "disagree": 0}, "on_each_pair's_order": {"agree": 6, "disagree": 0}, "mean_difference": 0.235, "mean_absolute_difference_as_percent_of_the_mean_size": 14.2, "mean_absolute_difference_in_changes_between_members_as_percent_of_their_mean_size": 2.8}, "RPBE against r²SCAN+rVV10": {"on_each_member's_sign": {"agree": 4, "disagree": 0}, "on_each_pair's_order": {"agree": 6, "disagree": 0}, "mean_difference": 0.468, "mean_absolute_difference_as_percent_of_the_mean_size": 28.2, "mean_absolute_difference_in_changes_between_members_as_percent_of_their_mean_size": 17.5}, "ωB97M-V on a cluster against r²SCAN+rVV10": {"on_each_member's_sign": {"agree": 4, "disagree": 0}, "on_each_pair's_order": {"agree": 6, "disagree": 0}, "mean_difference": 0.167, "mean_absolute_difference_as_percent_of_the_mean_size": 10.1, "mean_absolute_difference_in_changes_between_members_as_percent_of_their_mean_size": 2.1}}}, {"quantity": "the saddle's energy from the gas, in eV", "methods_and_checks": ["Plane-wave PAW DFT on slabs in VASP 6.6.1, with no zero-point terms. A learned potential proposed the structures, r²SCAN+rVV10 converged them, and any other method is a single point on those. Where 17 saddles from the same search were set against experiments, mostly for small molecules on silicon and metals, r²SCAN+rVV10's energy from the gas was off by 0.38 eV on average (70% of their mean size), and too low in 16. Against seven measured activation energies of eliminations from silanes, halodisilanes and germanes in the gas, r²SCAN+rVV10 with zero-point terms was off by 0.18 eV on average (8%), and missed our mark on the changes between like reactions (0.28 eV off, or about 100% of their mean size). On those molecules ωB97M-V (7%) and CCSD(T) (5%) met our marks. The highest step of one atom's removal didn't predict the measured activation energies of eight whole etches of Si and SiO₂, and missed our mark. Three of those, all by halogens or their atoms, had a stage for which no path to a stable product was found, and the other five were off by 0.8 eV on average (about 80%). These checks, and any counts of repeated searches, are from calculations in our DFT code, another code. The quickest 26 of 28 steps that were searched afresh in both codes had the same sort of outcome, though in one a search found only a part of the path. Their r²SCAN+rVV10 barriers and other energies differed by a mean 0.018 eV (under 2%), and by at most 0.05 eV but for two reaction energies (0.13 and 0.28 eV), whose searches probably found different products. The other 2 weren't compared. RPBE has no dispersion term, so can put a state that dispersion binds, as it does a large adsorbed molecule, far too high. The methods' agreement is therefore also counted without it. A value “on a cluster” is a hybrid's on the slab, corrected to the named method on a cluster that is cut from it, and so isn't independent of that hybrid's."], "members": [{"member": "-4", "note": "Its own record lists a doubt. The bond may stay as a dative one, so this is an addition across it.", "r²SCAN+rVV10": 1.41, "CCSD(T) on a cluster": 1.69, "HSE06-D3(BJ)": 1.54, "rev-vdW-DF2": 1.42, "RPBE": 2.22, "ωB97M-V on a cluster": 1.62}, {"member": "-2", "note": "Its own record lists a doubt. The bond may stay as a dative one, so this is an addition across it.", "r²SCAN+rVV10": 1.3, "CCSD(T) on a cluster": 1.58, "HSE06-D3(BJ)": 1.43, "rev-vdW-DF2": 1.3, "RPBE": 2.09, "ωB97M-V on a cluster": 1.5}, {"member": "2", "note": "Its own record lists a doubt. The bond may stay as a dative one, so this is an addition across it.", "r²SCAN+rVV10": 1.1, "CCSD(T) on a cluster": 1.39, "HSE06-D3(BJ)": 1.23, "rev-vdW-DF2": 1.11, "RPBE": 1.85, "ωB97M-V on a cluster": 1.3}, {"member": "4", "note": "Its own record lists a doubt. The bond may stay as a dative one, so this is an addition across it.", "r²SCAN+rVV10": 1.02, "CCSD(T) on a cluster": 1.31, "HSE06-D3(BJ)": 1.15, "rev-vdW-DF2": 1.02, "RPBE": 1.74, "ωB97M-V on a cluster": 1.22}], "agreement": {"margin": 0.03, "all methods but CCSD(T) on a cluster and RPBE and ωB97M-V on a cluster": {"on_each_member's_sign": {"agree": 4, "disagree": 0}, "on_each_pair's_order": {"agree": 6, "disagree": 0}}, "all methods": {"on_each_member's_sign": {"agree": 4, "disagree": 0}, "on_each_pair's_order": {"agree": 6, "disagree": 0}}, "HSE06-D3(BJ) against r²SCAN+rVV10": {"on_each_member's_sign": {"agree": 4, "disagree": 0}, "on_each_pair's_order": {"agree": 6, "disagree": 0}, "mean_difference": 0.13, "mean_absolute_difference_as_percent_of_the_mean_size": 10.8, "mean_absolute_difference_in_changes_between_members_as_percent_of_their_mean_size": 0.0}, "rev-vdW-DF2 against r²SCAN+rVV10": {"on_each_member's_sign": {"agree": 4, "disagree": 0}, "on_each_pair's_order": {"agree": 6, "disagree": 0}, "mean_difference": 0.005, "mean_absolute_difference_as_percent_of_the_mean_size": 0.4, "mean_absolute_difference_in_changes_between_members_as_percent_of_their_mean_size": 2.9}, "CCSD(T) on a cluster against r²SCAN+rVV10": {"on_each_member's_sign": {"agree": 4, "disagree": 0}, "on_each_pair's_order": {"agree": 6, "disagree": 0}, "mean_difference": 0.285, "mean_absolute_difference_as_percent_of_the_mean_size": 23.6, "mean_absolute_difference_in_changes_between_members_as_percent_of_their_mean_size": 2.9}, "RPBE against r²SCAN+rVV10": {"on_each_member's_sign": {"agree": 4, "disagree": 0}, "on_each_pair's_order": {"agree": 6, "disagree": 0}, "mean_difference": 0.768, "mean_absolute_difference_as_percent_of_the_mean_size": 63.6, "mean_absolute_difference_in_changes_between_members_as_percent_of_their_mean_size": 22.6}, "ωB97M-V on a cluster against r²SCAN+rVV10": {"on_each_member's_sign": {"agree": 4, "disagree": 0}, "on_each_pair's_order": {"agree": 6, "disagree": 0}, "mean_difference": 0.203, "mean_absolute_difference_as_percent_of_the_mean_size": 16.8, "mean_absolute_difference_in_changes_between_members_as_percent_of_their_mean_size": 2.2}}}, {"quantity": "the adsorption energy, in eV", "methods_and_checks": ["Plane-wave PAW DFT on slabs in VASP 6.6.1, with no zero-point terms. A learned potential proposed the structures, r²SCAN+rVV10 converged them, and any other method is a single point on those. Where 17 saddles from the same search were set against experiments, mostly for small molecules on silicon and metals, r²SCAN+rVV10's energy from the gas was off by 0.38 eV on average (70% of their mean size), and too low in 16. Against seven measured activation energies of eliminations from silanes, halodisilanes and germanes in the gas, r²SCAN+rVV10 with zero-point terms was off by 0.18 eV on average (8%), and missed our mark on the changes between like reactions (0.28 eV off, or about 100% of their mean size). On those molecules ωB97M-V (7%) and CCSD(T) (5%) met our marks. The highest step of one atom's removal didn't predict the measured activation energies of eight whole etches of Si and SiO₂, and missed our mark. Three of those, all by halogens or their atoms, had a stage for which no path to a stable product was found, and the other five were off by 0.8 eV on average (about 80%). These checks, and any counts of repeated searches, are from calculations in our DFT code, another code. The quickest 26 of 28 steps that were searched afresh in both codes had the same sort of outcome, though in one a search found only a part of the path. Their r²SCAN+rVV10 barriers and other energies differed by a mean 0.018 eV (under 2%), and by at most 0.05 eV but for two reaction energies (0.13 and 0.28 eV), whose searches probably found different products. The other 2 weren't compared. RPBE has no dispersion term, so can put a state that dispersion binds, as it does a large adsorbed molecule, far too high. The methods' agreement is therefore also counted without it. A value “on a cluster” is a hybrid's on the slab, corrected to the named method on a cluster that is cut from it, and so isn't independent of that hybrid's."], "members": [{"member": "-4", "note": "Its own record lists a doubt. The bond may stay as a dative one, so this is an addition across it.", "r²SCAN+rVV10": -0.46, "CCSD(T) on a cluster": -0.41, "HSE06-D3(BJ)": -0.43, "rev-vdW-DF2": -0.42, "RPBE": -0.15, "ωB97M-V on a cluster": -0.43}, {"member": "-2", "note": "Its own record lists a doubt. The bond may stay as a dative one, so this is an addition across it.", "r²SCAN+rVV10": -0.46, "CCSD(T) on a cluster": -0.41, "HSE06-D3(BJ)": -0.42, "rev-vdW-DF2": -0.42, "RPBE": -0.15, "ωB97M-V on a cluster": -0.42}, {"member": "2", "note": "Its own record lists a doubt. The bond may stay as a dative one, so this is an addition across it.", "r²SCAN+rVV10": -0.45, "CCSD(T) on a cluster": -0.39, "HSE06-D3(BJ)": -0.41, "rev-vdW-DF2": -0.41, "RPBE": -0.15, "ωB97M-V on a cluster": -0.41}, {"member": "4", "note": "Its own record lists a doubt. The bond may stay as a dative one, so this is an addition across it.", "r²SCAN+rVV10": -0.44, "CCSD(T) on a cluster": -0.39, "HSE06-D3(BJ)": -0.4, "rev-vdW-DF2": -0.4, "RPBE": -0.15, "ωB97M-V on a cluster": -0.4}], "agreement": {"margin": 0.03, "all methods but CCSD(T) on a cluster and RPBE and ωB97M-V on a cluster": {"on_each_member's_sign": {"agree": 4, "disagree": 0}, "on_each_pair's_order": {"agree": 0, "disagree": 0, "too_close_to_tell": 6}}, "all methods": {"on_each_member's_sign": {"agree": 4, "disagree": 0}, "on_each_pair's_order": {"agree": 0, "disagree": 0, "too_close_to_tell": 6}}, "HSE06-D3(BJ) against r²SCAN+rVV10": {"on_each_member's_sign": {"agree": 4, "disagree": 0}, "on_each_pair's_order": {"agree": 0, "disagree": 0, "too_close_to_tell": 6}, "mean_difference": 0.0375, "mean_absolute_difference_as_percent_of_the_mean_size": 8.3, "mean_absolute_difference_in_changes_between_members_as_percent_of_their_mean_size": null}, "rev-vdW-DF2 against r²SCAN+rVV10": {"on_each_member's_sign": {"agree": 4, "disagree": 0}, "on_each_pair's_order": {"agree": 0, "disagree": 0, "too_close_to_tell": 6}, "mean_difference": 0.04, "mean_absolute_difference_as_percent_of_the_mean_size": 8.8, "mean_absolute_difference_in_changes_between_members_as_percent_of_their_mean_size": null}, "CCSD(T) on a cluster against r²SCAN+rVV10": {"on_each_member's_sign": {"agree": 4, "disagree": 0}, "on_each_pair's_order": {"agree": 0, "disagree": 0, "too_close_to_tell": 6}, "mean_difference": 0.0525, "mean_absolute_difference_as_percent_of_the_mean_size": 11.6, "mean_absolute_difference_in_changes_between_members_as_percent_of_their_mean_size": null}, "RPBE against r²SCAN+rVV10": {"on_each_member's_sign": {"agree": 4, "disagree": 0}, "on_each_pair's_order": {"agree": 0, "disagree": 0, "too_close_to_tell": 6}, "mean_difference": 0.303, "mean_absolute_difference_as_percent_of_the_mean_size": 66.9, "mean_absolute_difference_in_changes_between_members_as_percent_of_their_mean_size": null}, "ωB97M-V on a cluster against r²SCAN+rVV10": {"on_each_member's_sign": {"agree": 4, "disagree": 0}, "on_each_pair's_order": {"agree": 0, "disagree": 0, "too_close_to_tell": 6}, "mean_difference": 0.0375, "mean_absolute_difference_as_percent_of_the_mean_size": 8.3, "mean_absolute_difference_in_changes_between_members_as_percent_of_their_mean_size": null}}}, {"quantity": "the reaction energy, in eV", "methods_and_checks": ["Plane-wave PAW DFT on slabs in VASP 6.6.1, with no zero-point terms. A learned potential proposed the structures, r²SCAN+rVV10 converged them, and any other method is a single point on those. Where 17 saddles from the same search were set against experiments, mostly for small molecules on silicon and metals, r²SCAN+rVV10's energy from the gas was off by 0.38 eV on average (70% of their mean size), and too low in 16. Against seven measured activation energies of eliminations from silanes, halodisilanes and germanes in the gas, r²SCAN+rVV10 with zero-point terms was off by 0.18 eV on average (8%), and missed our mark on the changes between like reactions (0.28 eV off, or about 100% of their mean size). On those molecules ωB97M-V (7%) and CCSD(T) (5%) met our marks. The highest step of one atom's removal didn't predict the measured activation energies of eight whole etches of Si and SiO₂, and missed our mark. Three of those, all by halogens or their atoms, had a stage for which no path to a stable product was found, and the other five were off by 0.8 eV on average (about 80%). These checks, and any counts of repeated searches, are from calculations in our DFT code, another code. The quickest 26 of 28 steps that were searched afresh in both codes had the same sort of outcome, though in one a search found only a part of the path. Their r²SCAN+rVV10 barriers and other energies differed by a mean 0.018 eV (under 2%), and by at most 0.05 eV but for two reaction energies (0.13 and 0.28 eV), whose searches probably found different products. The other 2 weren't compared. RPBE has no dispersion term, so can put a state that dispersion binds, as it does a large adsorbed molecule, far too high. The methods' agreement is therefore also counted without it. A value “on a cluster” is a hybrid's on the slab, corrected to the named method on a cluster that is cut from it, and so isn't independent of that hybrid's."], "members": [{"member": "-4", "note": "Its own record lists a doubt. The bond may stay as a dative one, so this is an addition across it.", "r²SCAN+rVV10": 0.65, "CCSD(T) on a cluster": 0.79, "HSE06-D3(BJ)": 0.77, "rev-vdW-DF2": 0.69, "RPBE": 1.39, "ωB97M-V on a cluster": 0.75}, {"member": "-2", "note": "Its own record lists a doubt. The bond may stay as a dative one, so this is an addition across it.", "r²SCAN+rVV10": 0.59, "CCSD(T) on a cluster": 0.74, "HSE06-D3(BJ)": 0.72, "rev-vdW-DF2": 0.64, "RPBE": 1.31, "ωB97M-V on a cluster": 0.7}, {"member": "2", "note": "Its own record lists a doubt. The bond may stay as a dative one, so this is an addition across it.", "r²SCAN+rVV10": 0.48, "CCSD(T) on a cluster": 0.64, "HSE06-D3(BJ)": 0.61, "rev-vdW-DF2": 0.53, "RPBE": 1.17, "ωB97M-V on a cluster": 0.59}, {"member": "4", "note": "Its own record lists a doubt. The bond may stay as a dative one, so this is an addition across it.", "r²SCAN+rVV10": 0.41, "CCSD(T) on a cluster": 0.58, "HSE06-D3(BJ)": 0.54, "rev-vdW-DF2": 0.47, "RPBE": 1.08, "ωB97M-V on a cluster": 0.52}], "agreement": {"margin": 0.03, "all methods but CCSD(T) on a cluster and RPBE and ωB97M-V on a cluster": {"on_each_member's_sign": {"agree": 4, "disagree": 0}, "on_each_pair's_order": {"agree": 6, "disagree": 0}}, "all methods": {"on_each_member's_sign": {"agree": 4, "disagree": 0}, "on_each_pair's_order": {"agree": 6, "disagree": 0}}, "HSE06-D3(BJ) against r²SCAN+rVV10": {"on_each_member's_sign": {"agree": 4, "disagree": 0}, "on_each_pair's_order": {"agree": 6, "disagree": 0}, "mean_difference": 0.128, "mean_absolute_difference_as_percent_of_the_mean_size": 23.9, "mean_absolute_difference_in_changes_between_members_as_percent_of_their_mean_size": 3.6}, "rev-vdW-DF2 against r²SCAN+rVV10": {"on_each_member's_sign": {"agree": 4, "disagree": 0}, "on_each_pair's_order": {"agree": 6, "disagree": 0}, "mean_difference": 0.05, "mean_absolute_difference_as_percent_of_the_mean_size": 9.4, "mean_absolute_difference_in_changes_between_members_as_percent_of_their_mean_size": 7.2}, "CCSD(T) on a cluster against r²SCAN+rVV10": {"on_each_member's_sign": {"agree": 4, "disagree": 0}, "on_each_pair's_order": {"agree": 6, "disagree": 0}, "mean_difference": 0.155, "mean_absolute_difference_as_percent_of_the_mean_size": 29.1, "mean_absolute_difference_in_changes_between_members_as_percent_of_their_mean_size": 12.0}, "RPBE against r²SCAN+rVV10": {"on_each_member's_sign": {"agree": 4, "disagree": 0}, "on_each_pair's_order": {"agree": 6, "disagree": 0}, "mean_difference": 0.705, "mean_absolute_difference_as_percent_of_the_mean_size": 132.4, "mean_absolute_difference_in_changes_between_members_as_percent_of_their_mean_size": 28.9}, "ωB97M-V on a cluster against r²SCAN+rVV10": {"on_each_member's_sign": {"agree": 4, "disagree": 0}, "on_each_pair's_order": {"agree": 6, "disagree": 0}, "mean_difference": 0.107, "mean_absolute_difference_as_percent_of_the_mean_size": 20.2, "mean_absolute_difference_in_changes_between_members_as_percent_of_their_mean_size": 3.6}}}]}